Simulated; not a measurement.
{"formula": "VFeAu", "space_group": "I4mm", "property": "optical response and colour of a metal", "method": {"name": "r²SCAN", "program": "dft", "known_error": "In our tests on 21 metals, its reflectance near 633 nm missed the measured one by 4 percentage points in the median, but by 19 to 28 in copper, TiN and AuAl₂, and in an earlier test by 38 in VN."}, "notes": ["The spectrum is that of independent particles, without local fields or spin–orbit coupling. The free electrons' damping isn't calculated, but taken as 0.1 eV. The transitions between bands are smeared by 0.1 eV, and their lifetimes, which would smooth peaks and dips, are left out.", "A reflectance is a flat surface's at normal incidence, and the colour is that of its mirror reflection in daylight. They and ε are means over polarisations. The film is free-standing and has that mean ε, and the sunlight is AM1.5G. The sphere is far smaller than the wavelength, and a value for a range is a mean over photon energy. The dip is the lowest clear local minimum from 390 to 750 nm, and its place is only rough.", "r²SCAN puts the filled d bands of Au too high, so any transitions from them begin too low, in a true metal by some tenths of an eV. These are the figures of the magnetic order that is given, and can change much with that order. The plasma energy and colour can be far off if the moments are false.", "The lowest plasmon is taken as the first energy at which ε₁ rises through zero with an ε₂ under 2, or under 5 if that zero is sharp. The strongest peak of energy loss can lie far higher. Over 8 eV ε₁ often grazes zero, so the plasmon can be many eV wide, and another zero could have counted. Its energy hasn't been tested against measurement.", "The remaining notes are on the crystal's structure and ground state.", "r²SCAN puts the magnetic metals Cr, Fe and Co too low in energy beside many of their compounds, so one that has been made can seem unstable, most of all where that element is among its competing phases.", "r²SCAN can give a metal moments that are too large, or that the real one lacks, and can choose the wrong order.", "r²SCAN's large moments on V made several metals' volumes over 5% too large in our tests."], "values": {"unscreened_plasma_energy_of_free_electrons_eV": 4.02, "least_unscreened_plasma_energy_over_polarisations_eV": 2.74, "polarisation_of_plasmon_and_onset": "across c", "lowest_plasmon_eV": 12.25, "interband_onset_eV": null, "reflectance_percent": {"450 nm": 51, "550 nm": 59, "633 nm": 57, "650 nm": 56}, "permittivity_at_633_nm": {"ε1": 5.5, "ε2": 29}, "dip_in_reflectance": {"wavelength_nm": 720, "reflectance_percent": 55}, "interband_ε2": {"0.5 eV": 24, "0.75 eV": 29, "1 eV": 30, "1.25 eV": 32, "1.5 eV": 26, "2 eV": 28, "3 eV": 14, "5 eV": 11}, "colour_CIELAB": {"L*": 81, "a*": -3, "b*": 6, "C*": 7}, "sunlight_absorbed_by_an_opaque_piece_percent": 43, "daylight_through_a_10_nm_film_percent": 17, "width_of_hyperbolic_range_eV": 0.0, "absorption_of_a_small_sphere_in_water_um2_per_um3": {"400 to 700 nm": 13, "700 to 1350 nm": 4.2}, "mean_interband_ε2_from_800_to_2500_nm": 29}, "structure": {"cell": {"a": 3.165, "c": 8.741}, "sites": [["V", "2a", 0, 0, 0], ["Fe", "2a", 0, 0, 0.3633], ["Au", "2a", 0, 0, 0.6836]], "relaxed_in": "r²SCAN", "starting_structure": "a calculated one from the Alexandria database"}, "ground_state": {"method": "r²SCAN", "program": "dft", "energy_above_hull_meV_per_atom": 88, "magnetic_order": "ferrimagnetic"}, "notes_on_the_results": {"notes": ["The free electrons' plasma energy is 4.02 eV (4.5 across c and 2.7 along c). The plasmon is given for light polarised across c, where the crystal conducts best. That polarisation's ε₁ first rises through zero at 0.74 eV, but with an ε₂ of 37 that is too damped to count as a plasmon. The lowest zero that is sharp, or has little loss, is the plasmon at 12.25 eV.", "Up to 8 eV, the mean ε₂ of the transitions between bands has a local peak of 35 at 1.1 eV. For light polarised across c, the ε₂ of the transitions between bands is already over 1 at 0.3 eV, the lowest energy that is looked at, so no onset is given. A clear window, in which it stays under 1 just above the plasmon, is looked for only where the plasmon lies under 5 eV.", "At 633 nm, depending on the polarisation, it reflects 55% across c and 60% along c, a contrast of 5 points.", "The absorption of a small sphere of it in water has no strong, clear peak between 0.5 and 5 eV, but rises to 47 μm² per μm³ by 5 eV. The sphere's plasmon needs ε₁ near −3.5 and a small ε₂.", "From 6.65 eV to 7.22 eV, ε₁ is negative for one polarisation and positive for another, and that is the widest of several such stretches. But to count as hyperbolic it has to be larger in size than ε₂ in both, and no such range is 0.05 eV wide. Within that stretch it comes nearest at 7.08 eV, where ε is −1.9 + 5.6i across c and 1.1 + 6.7i along c."]}, "run_times": {"this_property": ["r²SCAN single point with independent-particle optics (3 atoms, 5,400 k-points, 2,700-point k-mesh for the optics, 50 bands, k·p interpolation between the k-points, spin-polarised): 1.8 min on 4 vCPUs (Intel Xeon)."]}}